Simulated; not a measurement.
{"material": "amorphous Ti₀.₆Zr₀.₄O₂ on InGaAs₂", "family": "amorphous insulators on silicon, germanium and other cubic channels", "design": {"channel": "InGaAs2", "host": "Ti", "guest": "Zr", "share": 0.4, "nitrogen": 0}, "what": "one cell of amorphous Ti₀.₆Zr₀.₄O₂", "formula": "Ti21Zr14O70", "method": "Quenched from the melt with the learned potential PET-MAD, which also gave the vibrations, and relaxed with its cell in r²SCAN (our DFT code). The gap with vibrations is from one snapshot, so its difference from the gap at rest is noisy. A gap is at Γ. It passes over one filled level for every 20 anions, and up to as many empty ones that are spread over fewer than ten atoms. The optical permittivity is from r²SCAN in VASP.", "check_against_measurements": {"summary": "This method failed its check, against internal photoemission from one group on 12 channels and photoemission from seven groups on silicon. Between channels, a change in the insulator's conduction edge over the channel's valence edge was 0.68 eV off (root mean square), where 0.5 was allowed and predicting no change gives 0.70. A change of insulator was 0.69 eV off for electrons, against 0.64, and 0.87 for holes, against 0.92. Without silica, both were about twice as far off as predicting no change. Against internal photoemission, the conduction edges of insulators other than silica lay 0.5 eV too low on silicon, on average, and 0.5 eV too high on germanium. Barriers for holes were 0.7 eV too high on average, and Al₂O₃'s and HfO₂'s on silicon 0.9 to 2.3 eV too high. Nine of the alloy channels weren't compared, SiGe among them. The channel's gap, which the barrier for electrons subtracts, is unchecked, as are the density, the permittivity and the bonds.", "properties": {}}, "caveats": ["By our own rule, a cell is partly crystallised if its cations' strongest Bragg peak is over half a perfect crystal's. Glassy ones have 0.15 to 0.4 of it, and some lie between.", "The hybrid's gaps of these glasses can miss those of real films by about 2 eV either way. Silica's is 9.9 eV against a measured 8.9 (Afanas'ev and Stesmans, 2000)."], "quench_ps": 14.7, "partly_crystallised": false, "density_g_cm3": 4.149, "optical_permittivity_zz": 4.487, "gap_ev": {"r2scan": 3.421, "hse06": 4.611, "dielectric_dependent_pbe0": 5.117, "dielectric_dependent_pbe0_with_vibrations": 5.062}, "cations": {"Ti": {"anions_around": 5.429, "median_bond_angstrom": 1.919}, "Zr": {"anions_around": 6.857, "median_bond_angstrom": 2.159}}, "largest_force_left_ev_angstrom": 0.026, "structure_from_learned_potential": {"lattice_angstrom": [[11.102, 0.0, 0.0], [0.0, 11.102, 0.0], [0.0, 0.0, 11.102]], "sites_fractional": [["O", 0.9376, 0.4927, 0.0037], ["O", 0.022, 0.6267, 0.1826], ["O", 0.7825, 0.6143, 0.168], ["O", 0.4228, 0.6408, 0.1678], ["O", 0.4248, 0.0162, 0.7283], ["O", 0.2188, 0.9698, 0.3727], ["Ti", 0.8775, 0.3289, 0.014], ["Ti", 0.3541, 0.4717, 0.1503], ["Zr", 0.0573, 0.1997, 0.1907], ["Ti", 0.5007, 0.7795, 0.0537], ["Ti", 0.1755, 0.8672, 0.0473], ["Ti", 0.7647, 0.6336, 0.5242], ["Ti", 0.8848, 0.8851, 0.0639], ["O", 0.0253, 0.4054, 0.2782], ["O", 0.2363, 0.5594, 0.2785], ["O", 0.4363, 0.1285, 0.9972], ["Ti", 0.9513, 0.1898, 0.5519], ["O", 0.8747, 0.2769, 0.422], ["O", 0.4072, 0.1615, 0.2519], ["Zr", 0.5347, 0.2926, 0.918], ["O", 0.2705, 0.9857, 0.9773], ["O", 0.5353, 0.0066, 0.1731], ["Zr", 0.5633, 0.607, 0.8134], ["Ti", 0.3446, 0.0827, 0.853], ["O", 0.881, 0.2076, 0.9095], ["O", 0.481, 0.4464, 0.2748], ["O", 0.2953, 0.4046, 0.6768], ["O", 0.7936, 0.9369, 0.8056], ["O", 0.5477, 0.43, 0.8128], ["O", 0.0594, 0.3071, 0.0433], ["Zr", 0.8104, 0.1184, 0.7764], ["Ti", 0.7671, 0.9571, 0.5019], ["O", 0.0289, 0.9267, 0.9997], ["Zr", 0.8381, 0.7615, 0.7783], ["O", 0.6343, 0.1259, 0.8592], ["O", 0.9832, 0.7551, 0.4132], ["O", 0.1892, 0.1113, 0.7927], ["O", 0.9824, 0.0396, 0.2114], ["Ti", 0.1113, 0.981, 0.7078], ["O", 0.6057, 0.7752, 0.1692], ["O", 0.178, 0.6302, 0.7171], ["O", 0.7694, 0.8005, 0.5514], ["O", 0.1452, 0.5272, 0.509], ["Zr", 0.061, 0.6934, 0.5735], ["O", 0.8927, 0.628, 0.6327], ["O", 0.211, 0.7731, 0.4999], ["O", 0.4188, 0.7941, 0.4008], ["Ti", 0.5696, 0.3131, 0.2174], ["O", 0.1171, 0.2049, 0.3629], ["O", 0.2977, 0.2685, 0.4685], ["Ti", 0.8544, 0.3828, 0.3116], ["O", 0.425, 0.7106, 0.9039], ["O", 0.5498, 0.9139, 0.9489], ["Zr", 0.1828, 0.3989, 0.3804], ["O", 0.8723, 0.2749, 0.1731], ["O", 0.6502, 0.7687, 0.7718], ["O", 0.6082, 0.6189, 0.0031], ["O", 0.6311, 0.5959, 0.6115], ["O", 0.8908, 0.8327, 0.2217], ["O", 0.1454, 0.8207, 0.2104], ["Ti", 0.9048, 0.6701, 0.2717], ["O", 0.8319, 0.2391, 0.6429], ["O", 0.764, 0.5904, 0.8285], ["O", 0.9728, 0.0692, 0.6889], ["O", 0.2528, 0.5154, 0.0287], ["O", 0.2174, 0.0941, 0.1785], ["Ti", 0.2817, 0.7258, 0.8116], ["Zr", 0.6046, 0.5973, 0.2298], ["Ti", 0.7776, 0.5704, 0.9894], ["Zr", 0.3354, 0.9069, 0.5408], ["O", 0.2386, 0.3538, 0.2058], ["O", 0.9211, 0.0203, 0.4632], ["Ti", 0.5425, 0.0674, 0.3364], ["Zr", 0.25, 0.2363, 0.6486], ["O", 0.2532, 0.8656, 0.7308], ["Ti", 0.2759, 0.1283, 0.3568], ["O", 0.6281, 0.6592, 0.3982], ["Ti", 0.2887, 0.5467, 0.6127], ["O", 0.7719, 0.0014, 0.0527], ["O", 0.6127, 0.2113, 0.3416], ["O", 0.3934, 0.5691, 0.4805], ["Ti", 0.5041, 0.6822, 0.5192], ["O", 0.7307, 0.4056, 0.9842], ["O", 0.1951, 0.0402, 0.5822], ["Ti", 0.6226, 0.0551, 0.0318], ["O", 0.3569, 0.8583, 0.1354], ["O", 0.4073, 0.6408, 0.6955], ["O", 0.0121, 0.8281, 0.6973], ["O", 0.4171, 0.0523, 0.4509], ["O", 0.6895, 0.0334, 0.6253], ["O", 0.3838, 0.2373, 0.8073], ["Zr", 0.0357, 0.9235, 0.3342], ["O", 0.4636, 0.3725, 0.0666], ["O", 0.8554, 0.7513, 0.9656], ["O", 0.0827, 0.2763, 0.6005], ["Zr", 0.2968, 0.7343, 0.2836], ["Zr", 0.0975, 0.4789, 0.1053], ["Ti", 0.3664, 0.041, 0.1203], ["O", 0.696, 0.4165, 0.2447], ["O", 0.6684, 0.9676, 0.3787], ["O", 0.1866, 0.7436, 0.9472], ["O", 0.8469, 0.5471, 0.3936], ["O", 0.6289, 0.2161, 0.0831], ["O", 0.4977, 0.8368, 0.6047], ["Zr", 0.5903, 0.9355, 0.7528]]}, "structure_after_r2scan": {"lattice_angstrom": [[11.132, -0.053, 0.082], [-0.053, 11.237, -0.014], [0.082, -0.014, 10.886]], "sites_fractional": [["O", 0.9435, 0.4826, 0.9981], ["O", 0.0267, 0.6228, 0.1777], ["O", 0.7898, 0.6099, 0.1576], ["O", 0.421, 0.6498, 0.1736], ["O", 0.4247, 0.0136, 0.7212], ["O", 0.211, 0.9775, 0.3741], ["Ti", 0.8892, 0.3163, 0.0058], ["Ti", 0.3554, 0.475, 0.1553], ["Zr", 0.0543, 0.1986, 0.1935], ["Ti", 0.4834, 0.8033, 0.0616], ["Ti", 0.1736, 0.87, 0.0531], ["Ti", 0.7642, 0.6382, 0.5163], ["Ti", 0.8825, 0.8844, 0.0563], ["O", 0.0257, 0.4028, 0.2762], ["O", 0.2356, 0.5571, 0.2835], ["O", 0.433, 0.1371, 0.9983], ["Ti", 0.9548, 0.1904, 0.5491], ["O", 0.8742, 0.2776, 0.4197], ["O", 0.4058, 0.1623, 0.2549], ["Zr", 0.5377, 0.295, 0.9161], ["O", 0.2748, 0.9828, 0.9775], ["O", 0.5298, 0.0048, 0.1727], ["Zr", 0.5642, 0.6032, 0.8226], ["Ti", 0.3495, 0.0813, 0.852], ["O", 0.8974, 0.1867, 0.9122], ["O", 0.4853, 0.4556, 0.2745], ["O", 0.2851, 0.4062, 0.6862], ["O", 0.7891, 0.9361, 0.799], ["O", 0.5457, 0.4294, 0.8068], ["O", 0.0673, 0.3028, 0.0419], ["Zr", 0.8098, 0.1148, 0.7768], ["Ti", 0.7633, 0.9586, 0.4999], ["O", 0.0311, 0.9257, 0.9952], ["Zr", 0.8327, 0.7616, 0.7724], ["O", 0.6366, 0.1307, 0.8605], ["O", 0.9756, 0.7542, 0.4135], ["O", 0.1942, 0.1126, 0.7974], ["O", 0.9828, 0.0386, 0.212], ["Ti", 0.1089, 0.9804, 0.7153], ["O", 0.6126, 0.7734, 0.1423], ["O", 0.176, 0.6371, 0.7208], ["O", 0.7648, 0.8049, 0.5563], ["O", 0.1457, 0.5295, 0.5142], ["Zr", 0.0606, 0.6927, 0.5723], ["O", 0.8907, 0.632, 0.6277], ["O", 0.2092, 0.7741, 0.4871], ["O", 0.4216, 0.8045, 0.3979], ["Ti", 0.5682, 0.3166, 0.2201], ["O", 0.113, 0.2069, 0.3685], ["O", 0.2964, 0.27, 0.4713], ["Ti", 0.8538, 0.3825, 0.3077], ["O", 0.4353, 0.7174, 0.9213], ["O", 0.5377, 0.9298, 0.9445], ["Zr", 0.1785, 0.3981, 0.3864], ["O", 0.8726, 0.2714, 0.1687], ["O", 0.645, 0.7673, 0.7832], ["O", 0.6149, 0.5755, 0.0092], ["O", 0.6303, 0.6035, 0.6054], ["O", 0.8916, 0.8304, 0.2157], ["O", 0.1414, 0.8188, 0.2172], ["Ti", 0.9062, 0.6685, 0.2638], ["O", 0.8361, 0.2366, 0.6451], ["O", 0.7632, 0.5886, 0.8238], ["O", 0.9766, 0.0682, 0.689], ["O", 0.2591, 0.5137, 0.0267], ["O", 0.2149, 0.1018, 0.1783], ["Ti", 0.2853, 0.7255, 0.8197], ["Zr", 0.6063, 0.599, 0.2091], ["Ti", 0.7821, 0.5484, 0.9816], ["Zr", 0.3362, 0.9077, 0.544], ["O", 0.2423, 0.3564, 0.2105], ["O", 0.9177, 0.0214, 0.4636], ["Ti", 0.5399, 0.0712, 0.3395], ["Zr", 0.2522, 0.2382, 0.6555], ["O", 0.2559, 0.8599, 0.7343], ["Ti", 0.2706, 0.1302, 0.3604], ["O", 0.635, 0.6687, 0.3849], ["Ti", 0.2873, 0.5483, 0.6238], ["O", 0.7678, 0.9993, 0.05], ["O", 0.609, 0.2147, 0.3467], ["O", 0.3917, 0.5847, 0.4873], ["Ti", 0.511, 0.692, 0.5051], ["O", 0.743, 0.3842, 0.9622], ["O", 0.1954, 0.0347, 0.5876], ["Ti", 0.6227, 0.0604, 0.0319], ["O", 0.3472, 0.8685, 0.1503], ["O", 0.4003, 0.6308, 0.7216], ["O", 0.0131, 0.8284, 0.6957], ["O", 0.4144, 0.0538, 0.4556], ["O", 0.6854, 0.0353, 0.623], ["O", 0.391, 0.2339, 0.7992], ["Zr", 0.0308, 0.9221, 0.3356], ["O", 0.4638, 0.3719, 0.0688], ["O", 0.859, 0.7539, 0.9579], ["O", 0.084, 0.2756, 0.6015], ["Zr", 0.2893, 0.7327, 0.2959], ["Zr", 0.1018, 0.4752, 0.1019], ["Ti", 0.3639, 0.0484, 0.1221], ["O", 0.6978, 0.4164, 0.237], ["O", 0.6635, 0.9689, 0.3758], ["O", 0.1925, 0.7416, 0.9612], ["O", 0.847, 0.5457, 0.3876], ["O", 0.6273, 0.2171, 0.0876], ["O", 0.4954, 0.8297, 0.6091], ["Zr", 0.5882, 0.931, 0.7521]]}, "run_times": ["r²SCAN and HSE06 on the channel's crystal in our DFT code (8 atoms): 279 s on 16 vCPUs (AMD EPYC).", "melt, quench and vibrations of the glass with PET-MAD, 6 runs (105 atoms): 2,243 to 2,755 s each on 4 vCPUs (AMD EPYC).", "r²SCAN relaxation of the glass in our DFT code, 6 runs (105 atoms): 144 to 437 s each on 16 vCPUs (AMD EPYC, Intel Xeon).", "levels of the glass in our DFT code, once with HSE06 and twice with dielectric-dependent PBE0, 6 runs (105 atoms): 324 to 544 s each on 16 vCPUs (AMD EPYC, Intel Xeon).", "melt and quench of the insulator on the channel with PET-MAD, 10 runs (241 atoms): 635 to 1,289 s each on 16 vCPUs (AMD EPYC, Intel Xeon).", "r²SCAN relaxation of the stack in our DFT code, 10 runs (241 atoms): 327 to 1,327 s each on 16 vCPUs (AMD EPYC, Intel Xeon)."]}